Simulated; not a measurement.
{"formula": "YCrF6", "space_group": "Fm-3m", "property": "magnetic ground state among collinear orders", "method": {"name": "r²SCAN+U (U = 1 eV on Cr)", "program": "dft", "known_error": "On oxides and halides with a U in our tests, it told rightly whether a magnet has a net moment or is an antiferromagnet in 158 of 184, missed measured ordered moments by 0.3 μB on average, and gave an order to 10 of 11 that really have none. Its competing phases and elements may have used one too. Put on one zero, their energies agreed within 0.13 meV per atom in nine of ten, but about one magnetic run in fifty ended in another state."}, "notes": ["The moments are spins alone, and a site's is that within a sphere whose radius is about 0.4 of its atom's shortest bond.", "In our tests on five chlorides and bromides, the gap in r²SCAN with a U was up to 1.5 eV too narrow. We have tested no fluoride, whose gap may be several eV too narrow."], "caution": "Some of these results are doubtful; see the notes after them.", "values": {"magnetic_order": "antiferromagnetic", "kind_of_order_is_decided_in_this_method": true, "net_moment_μB_per_formula_unit": 0.0, "site_moments_μB": {"Cr": [2.41, -2.41]}, "list_of_orders": [{"order": "the ground state's order (spins opposed in 2/3 of the Cr–Cr pairs at 5.77 Å)", "energy_meV_per_magnetic_atom": -0.9}, {"order": "spins opposed in half of the Cr–Cr pairs at 5.77 Å", "energy_meV_per_magnetic_atom": -0.8}, {"order": "parallel spins", "energy_meV_per_magnetic_atom": 0}, {"order": "no moments", "energy_meV_per_magnetic_atom": 3837}]}, "structure": {"cell": {"a": 8.153}, "sites": [["Y", "4a", 0, 0, 0], ["Cr", "4b", 0.5, 0.5, 0.5], ["F", "24e", 0.266, 0, 0]], "relaxed_in": "r²SCAN+U (U = 1 eV on Cr)", "starting_structure": "a calculated one, made by putting other elements into a structure from the Materials Project or the Crystallography Open Database and relaxing it with the learned potential PET-OMat"}, "ground_state": {"method": "r²SCAN+U", "program": "dft", "energy_above_hull_meV_per_atom": 47}, "notes_on_the_results": {"notes": ["By their coarse meshes of k-points, the list's energies can be several meV off.", "The lowest orders that were compared lie within 1 meV per magnetic atom of each other, so in this method the crystal would order only below about 10 K, if at all, unless other pairs of spins couple more strongly.", "Spins are opposed in 2/3 of the Cr–Cr pairs at 5.77 Å and in none at 8.15 Å. The spins form alternating (100) layers, 4.1 Å apart.", "This is the lowest state found from four collinear starts. The list's distances and energies, per Cr, are from rougher runs with fewer k-points, on the structure relaxed from parallel spins. With the full k-points, and relaxed only where that promised a gain, this state lies 0.9 meV per Cr below parallel spins. Relaxing this order promised next to no gain, so its structure is the one to which the parallel start relaxed. In the list, the state at +3837 is a metal."]}}